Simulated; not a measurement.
{"formula": "Sc3RhPt2", "space_group": "Cmmm", "property": "relaxed structure and formation energy", "method": {"name": "r²SCAN", "program": "our DFT code", "known_error": "On alloys and other crystals with few anions or none in our tests, it missed measured formation enthalpies by 0.05 eV per atom and volumes by 1.5% on average. Its competing phases and elements may have used any of our builds. Put on one zero, their energies agreed within 0.13 meV per atom in nine of ten, but about one magnetic run in fifty ended in another state."}, "notes": ["A learned potential took the relaxation's first steps, and DFT finished it. No distortion of lower symmetry was looked for, except any that an order of spins or orbitals brings, so the crystal may be unstable against one.", "The values with spin–orbit coupling rest on a further run, with no atom moved. All the others leave it out. In our tests on six compounds, our DFT code and VASP differed by 0.01 eV per atom on average in the coupling's effect on the formation energy.", "The hull is built from a list of measured and predicted phases of these elements, in the same method. Most of those were relaxed by a learned potential and then loosely by DFT, which in a few left the potential's cell as it was.", "In our tests the cohesive energies of 22 transition metals missed by 0.4 eV per atom on average, and a compound carries its elements' errors in proportion.", "The states at the Fermi level are averaged over about 0.1 eV.", "A label such as Sc1 counts that element's sites, in the structure's order.", "The formation energy is relative to hcp Sc (ferromagnetic in r²SCAN, unlike the real metal; the moments lower that metal by about 40 meV per Sc atom), fcc Rh and fcc Pt.", "Our list of phases has no other structure of this formula, so none was compared."], "values": {"formation_energy_eV_per_atom": -1.22, "energy_above_hull_meV_per_atom": 18, "cohesive_energy_eV_per_atom": 6.03, "band_gap_eV": 0.0, "states_at_fermi_level_per_eV_per_atom": 0.58, "unenhanced_sommerfeld_coefficient_mJ_per_K2_per_mol_of_atoms": 1.36, "density_g_per_cm3": 10.02, "volume_Å3_per_atom": 17.34, "magnetic_order": "none", "formation_energy_with_spin_orbit_eV_per_atom": -1.203, "band_gap_with_spin_orbit_eV": 0.0, "states_at_fermi_level_with_spin_orbit_per_eV_per_atom": 0.59, "dimensions_of_bonding": 3, "is_polar": false, "nearest_neighbours_Å": {"Sc–Rh": 2.79, "Sc–Pt": 2.82}, "neighbours": {"Sc1": "6 Pt (4 at 2.82 and 2 at 2.83 Å), 2 Rh at 2.83 Å and 6 Sc (5 at 3.26 and 1 at 3.29 Å)", "Sc2": "3 Rh (1 at 2.79 and 2 at 2.81 Å), 5 Pt (4 at 2.83 and 1 at 2.85 Å) and 6 Sc at 3.23 to 3.31 Å", "Rh": "8 Sc (2 at 2.79, 4 at 2.81 and 2 at 2.83 Å), 2 Rh at 3.23 Å and 4 Pt (2 at 3.27 and 2 at 3.28 Å)", "Pt1": "8 Sc (4 at 2.82 and 4 at 2.83 Å), 4 Rh at 3.27 Å and 2 Pt at 3.28 Å", "Pt2": "8 Sc (4 at 2.83 and 4 at 2.85 Å) and 6 Pt (4 at 3.24 and 2 at 3.28 Å)", "Pt3": "8 Sc (2 at 2.82 and 6 at 2.83 Å), 4 Pt (2 at 3.24 and 2 at 3.27 Å) and 2 Rh at 3.28 Å"}, "lowest_mixture_of_other_formulas": [{"formula": "ScPt", "space_group": "Cmcm", "share_of_atoms": 0.667, "formation_energy_eV_per_atom": -1.32, "structure_is_from": "OQMD"}, {"formula": "ScRh", "space_group": "Pm-3m", "share_of_atoms": 0.333, "formation_energy_eV_per_atom": -1.075, "structure_is_from": "the Materials Project"}], "energy_above_that_mixture_meV_per_atom": 18}, "structure": {"cell": {"a": 4.6, "b": 13.799, "c": 6.555}, "sites": [["Sc", "4k", 0, 0, 0.2487], ["Sc", "8n", 0, 0.3322, 0.2473], ["Rh", "4i", 0, 0.1679, 0], ["Pt", "2b", 0.5, 0, 0], ["Pt", "2c", 0.5, 0, 0.5], ["Pt", "4j", 0, 0.1655, 0.5]], "relaxed_in": "r²SCAN", "before_relaxation": {"source": "a calculated one from the Alexandria database", "space_group": "Cmmm", "cell": {"a": 4.639, "b": 13.907, "c": 6.551}, "sites": [["Sc", "4k", 0, 0, 0.2484], ["Sc", "8n", 0, 0.3318, 0.2473], ["Rh", "4i", 0, 0.1677, 0], ["Pt", "2b", 0.5, 0, 0], ["Pt", "2c", 0.5, 0, 0.5], ["Pt", "4j", 0, 0.1654, 0.5]]}}, "notes_on_the_results": {"notes": ["The ScPt in the mixture lies 15 meV per atom below a measured form, which is in space group Pm-3m (COD 1523662).", "The relaxed crystal is itself among the listed phases, one from Alexandria.", "No lower state came from starting with parallel or opposed spins."]}, "run_times": {"relaxation_and_ground_state": ["The learned potential PET-MAD, first guess at the structure, which DFT may not use (12 atoms): 14 s on 4 vCPUs (AMD EPYC).", "Our DFT code, r²SCAN single point, 7 runs (12 atoms): from 13 s (160 k-points, light settings) to 35 s (160 k-points, spin-polarised, light settings) on 4 vCPUs (AMD EPYC), summing to 2.8 min.", "Our DFT code, r²SCAN single point, 5 runs: from 13 s (12 atoms, 432 k-points) to 27 s (24 atoms, 96 k-points, spin-polarised, light settings) on 16 vCPUs (AMD EPYC), summing to 1.7 min.", "Our DFT code, r²SCAN relaxation, 2 runs (12 atoms): 10 s (200 k-points, 5 steps) and 25 s (432 k-points, 7 steps) on 16 vCPUs (AMD EPYC).", "Our DFT code, r²SCAN single point with band energies (12 atoms, 192 k-points, bands at 188 k-points): 13 s on 16 vCPUs (AMD EPYC).", "Our DFT code, r²SCAN single point with density of states (12 atoms, 135 k-points, 1,080-point k-mesh for the density of states): 15 s on 16 vCPUs (AMD EPYC).", "Our DFT code, r²SCAN+SOC single point with density of states (12 atoms, 135 k-points, 1,080-point k-mesh for the density of states): 51 s on 16 vCPUs (AMD EPYC).", "Together these used 70 vCPU-minutes."]}}